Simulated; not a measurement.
{"formula": "Sc4AsTe2S", "space_group": "P2/m", "property": "plasma frequency and Fermi velocity", "method": {"name": "r²SCAN", "program": "The DFT code and BoltzTraP2 26.3.1", "known_error": "In our tests on 28 metals, its plasma frequencies missed the measured ones by 13% in the median and were mostly too high, most of all in the magnets Fe and FeSn, at 1.7 and 2.6 times the measured."}, "notes": ["BoltzTraP2 interpolated the bands from 852 irreducible k-points. The sums over the Fermi surface are at 300 K, without spin–orbit coupling. The plasma frequency is Drude's, unscreened. All electrons are taken to have one mean free path λ, which isn't calculated. Correlations that make electrons heavier are left out."], "values": {"plasma_frequency_eV": 3.14, "rms_fermi_velocity_1e5_m_per_s": 4.27, "resistivity_times_mean_free_path_1e-16_ohm_m2": 22.5, "lowest_plasma_frequency_eV": 2.04, "highest_plasma_frequency_eV": 3.65, "resistivity_times_mean_free_path_along_best_axis_1e-16_ohm_m2": 17.4, "resistivity_times_mean_free_path_along_worst_axis_1e-16_ohm_m2": 48.1}, "structure": {"cell": {"a": 6.792, "b": 3.931, "c": 7.01, "beta": 108.93}, "sites": [["Sc", "2m", 0.2705, 0, 0.7956], ["Sc", "2n", 0.241, 0.5, 0.2087], ["As", "1a", 0, 0, 0], ["Te", "1f", 0, 0.5, 0.5], ["Te", "1g", 0.5, 0, 0.5], ["S", "1e", 0.5, 0.5, 0]], "relaxed_in": "r²SCAN", "starting_structure": "a calculated one from the Alexandria database"}, "ground_state": {"method": "r²SCAN", "program": "dft", "energy_above_hull_meV_per_atom": 50, "magnetic_order": "none"}, "notes_on_the_results": {"notes": ["The plasma frequency is 3.65 eV along a, 3.49 along b and 2.04 normal to the ab plane, with a root mean square of 3.14. On their own k-mesh, these sums have 0.46 states per eV and atom at the Fermi level.", "The resistivity times λ is 17.4 × 10⁻¹⁶ Ω m² at 2° from a, 18.2 along b and 48.1 at 2° from the normal to the ab plane, with a harmonic mean of 22.5."]}, "run_times": {"this_property": ["r²SCAN single point with band energies, 5 runs (8 atoms, 250 k-points): from 13 s (bands at 126 k-points) to 32 s (bands at 320 k-points) on 16 vCPUs (Intel Xeon), summing to 1.9 min.", "BoltzTraP2, band interpolation and Boltzmann transport, 3 runs (8 atoms, 4 bands): from 4 s (126 irreducible k-points) to 6 s (852 irreducible k-points) on 4 vCPUs (AMD EPYC), summing to 14 s.", "Together these used 31 vCPU-minutes."]}}